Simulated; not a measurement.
{"formula": "TlIn5Se7", "space_group": "P2_1/m", "property": "electric field gradients and quadrupole couplings", "method": {"name": "r²SCAN+rVV10", "program": "dft", "known_error": "In our tests on 74 crystals, 83 quadrupole couplings of various elements lay typically 10% from the measured ones, and within 25% four times in five, though small ones can be far off."}, "notes": ["The gradients are for atoms at rest. Vzz is the tensor's principal value of largest size. A coupling is the size of eQVzz/h, for the isotope's tabulated quadrupole moment Q (Stone, IAEA, INDC(NDS)-0833, 2021). A site's number counts its element's sites in the structure's order.", "Spin–orbit coupling is left out, which can move the gradients at and beside Tl and In. In our tests it moved some heavy elements' by next to nothing, and Bi's in Bi₂Se₃ by over half.", "We haven't compared a gradient at Tl with measurement, so the known error doesn't cover it."], "caution": "Some of these results are doubtful; see the notes after them.", "structure": {"cell": {"a": 9.469, "b": 4.068, "c": 17.877, "beta": 100.91}, "sites": [["Tl", "2e", 0.0241, 0.25, 0.228], ["In", "2e", 0.1708, 0.25, 0.034], ["In", "2e", 0.4342, 0.25, 0.3771], ["In", "2e", 0.4822, 0.25, 0.8973], ["In", "2e", 0.68, 0.25, 0.3131], ["In", "2e", 0.8525, 0.25, 0.5468], ["Se", "2e", 0.2612, 0.25, 0.7727], ["Se", "2e", 0.3366, 0.25, 0.5067], ["Se", "2e", 0.3792, 0.25, 0.1568], ["Se", "2e", 0.6705, 0.25, 0.0336], ["Se", "2e", 0.7421, 0.25, 0.6776], ["Se", "2e", 0.9436, 0.25, 0.4083], ["Se", "2e", 0.9704, 0.25, 0.9085]], "relaxed_in": "r²SCAN+rVV10", "starting_structure": "a measured one from the Crystallography Open Database"}, "values": {"sites": {"Tl": {"Vzz_1e21_V_per_m2": 5.77, "asymmetry": 0.07}, "In1": {"Vzz_1e21_V_per_m2": -10.1, "asymmetry": 0.33, "Vzz_axis": "towards a neighbouring Se", "isotope": "115In", "quadrupole_coupling_size_MHz": 188, "highest_NQR_line_MHz": 31.1}, "In2": {"Vzz_1e21_V_per_m2": -15.5, "asymmetry": 0.2, "Vzz_axis": "towards a neighbouring In", "isotope": "115In", "quadrupole_coupling_size_MHz": 290, "highest_NQR_line_MHz": 48.2}, "In3": {"Vzz_1e21_V_per_m2": 3.87, "asymmetry": 0.34, "Vzz_axis": "at 49° to its shortest bond (to Se)", "isotope": "115In", "quadrupole_coupling_size_MHz": 72.2, "highest_NQR_line_MHz": 11.9}, "In4": {"Vzz_1e21_V_per_m2": -14.5, "asymmetry": 0.55, "Vzz_axis": "towards a neighbouring In", "isotope": "115In", "quadrupole_coupling_size_MHz": 270, "highest_NQR_line_MHz": 43.9}, "In5": {"Vzz_1e21_V_per_m2": -3.08, "asymmetry": 0.77, "Vzz_axis": "towards a neighbouring Se", "isotope": "115In", "quadrupole_coupling_size_MHz": 57.5, "highest_NQR_line_MHz": 9.11}, "Se1": {"Vzz_1e21_V_per_m2": -11.4, "asymmetry": 0.01}, "Se2": {"Vzz_1e21_V_per_m2": 6.43, "asymmetry": 0.75}, "Se3": {"Vzz_1e21_V_per_m2": -8.06, "asymmetry": 0.42}, "Se4": {"Vzz_1e21_V_per_m2": -4.74, "asymmetry": 0.98}, "Se5": {"Vzz_1e21_V_per_m2": -8.06, "asymmetry": 0.67}, "Se6": {"Vzz_1e21_V_per_m2": 8.72, "asymmetry": 0.13}, "Se7": {"Vzz_1e21_V_per_m2": -6.37, "asymmetry": 0.83}}}, "ground_state": {"method": "r²SCAN+rVV10", "program": "dft", "energy_above_hull_meV_per_atom": 0, "magnetic_order": "none"}, "notes_on_the_results": {"notes": ["By Löwdin's projections, In1's p orbital along the axis of Vzz holds 0.56 electrons, and the two across it 0.51 each on average; In2's p orbital along the axis of Vzz holds 0.68 electrons, and the two across it 0.48 each on average; In4's p orbital along the axis of Vzz holds 0.67 electrons, and the two across it 0.46 each on average. These counts move charge from anions to cations, so they compare only between sites with like neighbours, and to about 0.03 electron. In our tests such counts followed large changes of a gradient, but not always those of about 10%.", "Where the asymmetry is near 1, Vzz's sign and axis say little.", "The remaining notes are on the crystal's structure and ground state.", "The ground state's band edges weren't searched for again with spin–orbit coupling, so its gap with that may be too wide.", "In r²SCAN+rVV10, a gap as narrow as this crystal's is often half the real one, or less."]}, "run_times": {"this_property": ["r²SCAN+rVV10 single point with electric field gradients (26 atoms, 60 k-points): 91 s on 16 vCPUs (Intel Xeon).", "r²SCAN+rVV10 single point (26 atoms, 60 k-points): 62 s on 16 vCPUs (Intel Xeon).", "Together these used 41 vCPU-minutes."]}}